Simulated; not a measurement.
{"defect": "a vacancy of Ge", "place": "2.1 Å into the Si₀.₅Ge₀.₅ from interface 1, the (001) interface of Si₀.₅Ge₀.₅ under Si", "stack": "Si₀.₅Ge₀.₅ on Si(001)", "series": ["the vacancy at site 106 in a stack of Si₀.₇₅Ge₀.₂₅ on Si(001), and in stacks of the same bonding, by the alloy's share of Ge"], "model": "The clean cell has 240 atoms and is 12.2 × 12.2 Å in the plane. It repeats 17 Å of Si₀.₅Ge₀.₅ and 16 Å of Si, with no vacuum. The cell is a coherent (001) superlattice of 17 Å of Si₀.₅Ge₀.₅ and 16 Å of Si, with Si's r²SCAN lattice constant in the plane (a = 5.444 Å). The Si₀.₅Ge₀.₅ is compressed by 1.9%. The alloy is quasi-random, with nearly its mean composition in each plane, and its band edges are those of a small cell that was chosen to match larger random ones'. It was built from the ideal lattices, and r²SCAN relaxed its atoms and, with the alloy ordered, its period.", "method": "Plane-wave PAW DFT in our DFT code, with waves that fade out about a cutoff of 510 eV and end at 561, the one k-point (¼, ¼, ¼) and 0.01 eV of Gaussian smearing. The meta-GGA r²SCAN and the screened hybrid HSE06 each relaxed all the atoms, at a fixed lattice. The learned potential PET-MAD, which knows no charge, relaxed 70 starts near this site and proposed 22 forms. Rough neutral single points, and then the relaxed states' orbitals, suggested which charges could be stable with the Fermi level between about -0.2 and 1.1 eV on HSE06's scale below. No charge past ±4 was tried, nor past ±2 in a cell that differs from the clean one only by an O atom or an added H. r²SCAN relaxed the likeliest forms, and some that were built by rule, with the charge +2, +1, 0, −1, −2, −3 or −4. In each charge that it held, it also relaxed any new form among the lowest two that another learned potential found from those forms and 32 or more distortions. That search had two rounds, whose starts and forms are counted together, repeats included. The second had more and other distortions, and handed up to twice as many forms to r²SCAN. HSE06 relaxed the lowest of them and further starts, with the charge 0, −1 or −2. Each charge's lowest state was then solved again, in every functional, with a free spin and a search for lower electronic states. A charge counts only if it stays at the defect. Its periodic images are removed by this study's own solution of Komsa and Pasquarello's model, with a Gaussian charge and a fitted dipole between layers of calculated permittivity, lined up at the far atoms. As a check, HSE06 relaxed each state again in a cell of twice the area, without that search. A layer's band edges are calculated apart, in the same functional on a k-mesh, and lined up by the potential at its inner atoms. They are the bulk material's, and lack a thin layer's confinement, though a monolayer's are those of the lone sheet. A crystal's have r²SCAN's shift from spin–orbit coupling, which nothing else has, and a glass's lie in the tails of its bands. No energy has vibrations or temperature.", "known_errors": "Against 10 measured levels of dangling bonds at Si and SiC under SiO₂, HSE06 was 0.58 eV off on average (28% of the gap). That failed our check, as it did no better between like cases than predicting no change. On Si its +1/0 levels were on average 0.31 eV too low (28%), and its 0/−1 levels 0.13 eV too high (12%). On SiC those of a C adatom over a second-layer C, which may not be the measured centre, were 2.01 eV too high (62%). Against 46 measured levels of main-group defects in bulk crystals, placed in the middle of such stacks' channels, HSE06 gave a value for 43, and was 0.13 eV off on average (7% of the gap). That missed our marks, but beat predicting no change between like cases. Against 24 measured levels of transition metals placed likewise, HSE06 was 0.18 eV off on average (13% of the gap). That passed our check. Against 7 measured valence offsets of heterojunctions, HSE06 was 0.12 eV off on average (23% of their size). That missed our marks, but beat predicting no change between like cases. HSE06's isotropic hyperfine couplings were a median of 22% from 9 measured ones. That missed our marks, but beat predicting no change between like cases. This stack's HSE06 barrier for holes from Si₀.₅Ge₀.₅ into Si, as a mean over its interfaces, is 0.15 eV (42%) over one laboratory's measurement. A 4×4 k-mesh moved r²SCAN's formation energies of seven defects by up to 0.03 eV (about 1%) in a stack on Si that is 12 Å wide, and a Si vacancy's by 0.18 eV (about 5%) in one of 11 Å. The search for forms had one round unless the method says two, and it can miss a lower one, above all in a glass. After one round, a harder search put some charge over 0.1 eV lower in r²SCAN in 18 of 70 random defects, by 0.55 eV on average (19% of those formation energies) and up to 1.3. After two, a third round did so in 8 of 50 others, by 0.47 eV on average (23% of those formation energies) and up to 1.0. A state with fewer than two unpaired electrons had our DFT code's light search for lower electronic states, and its standard one lowered none of 180 such states. In 139 defects, VASP's r²SCAN levels on the same structures differed by 0.02 eV on average (0.8% of the first layer's HSE06 gap).", "notes": ["In r²SCAN charge 0 lies 0.16 eV lower, by its relaxation alone, once the defect has moved to a site nearby, which isn't counted here.", "In r²SCAN charge −1 lies 0.39 eV lower, by its relaxation alone, once the defect has moved to a site nearby, which isn't counted here.", "In r²SCAN charge −2 lies 0.10 eV lower, by its relaxation alone, once the defect has moved to a site nearby, which isn't counted here.", "A cell of twice the area moves HSE06's energy of charge −2 by -0.22 eV, so the values aren't converged to better than that.", "In a cell of twice the area, charge −2 relaxed to other bonds, which is part of its change there.", "In HSE06 the conduction band of Si reaches into the gap of Si₀.₅Ge₀.₅, to 0.61 eV, so a level or a Fermi level over that lies in that band."], "conventions": "Edges, levels and orbitals count from each functional's own valence edge of Si₀.₅Ge₀.₅, where that layer comes nearest to the defect. A formation energy has the Fermi level there, and exchanges atoms with Ge. A solid element has its r²SCAN structure, a dense k-mesh, and no spin unless it's Cr, Mn, Fe, Co or Ni. Atoms keep their numbers in the clean stack. The near atoms' places count from the defect's centre, with z across the layers. Each is at its periodic image nearest that, so a bond may cross the cell's edge. An IAO charge is an atom's charge in our DFT code's intrinsic atomic orbitals. A distortion includes any shift of whole layers against each other, which so small a cell can exaggerate.", "the_site_in_the_clean_stack_in_HSE06": {"atoms": [{"atom": "Ge106", "bonds_angstrom": ["Si 2.391", "Si 2.392", "Si 2.394", "Si 2.395"], "bond_angles_degrees": [107.7, 107.7, 109.5, 109.9, 110.6, 111.3], "iao_charge": -0.09}], "distances_between_its_neighbours_angstrom": [3.87, 3.87, 3.91, 3.92, 3.94, 3.95]}, "band_edges_eV": {"HSE06": {"Si₀.₅Ge₀.₅": {"valence": 0.0, "conduction": 0.73}, "Si": {"valence": -0.51, "conduction": 0.61}}, "HISS": {"Si₀.₅Ge₀.₅": {"valence": 0.0, "conduction": 0.98}, "Si": {"valence": -0.55, "conduction": 0.86}}, "TASK": {"Si₀.₅Ge₀.₅": {"valence": 0.0, "conduction": 0.72}, "Si": {"valence": -0.49, "conduction": 0.51}}, "r²SCAN": {"Si₀.₅Ge₀.₅": {"valence": 0.0, "conduction": 0.42}, "Si": {"valence": -0.48, "conduction": 0.28}}, "G₀W₀ from HSE06, in the bulk crystal, on HSE06's scale, with no like correction to the defect's levels": {"known_error": "G₀W₀'s edges aren't shown to be better than the hybrids'. It has no vertex terms or vibrations, its gap of Si is 1.41 eV, or 26% over the 1.12 measured at room temperature, and a start from r²SCAN made seven crystals' gaps 6 to 15% narrower.", "Si₀.₅Ge₀.₅": {"valence": -0.55, "conduction": 0.42}, "Si": {"valence": -1.06, "conduction": 0.35}}}, "lowest held charges as the Fermi level rises through the gap of Si₀.₅Ge₀.₅": {"HSE06": ["0", "−1", "−2"], "HISS": ["0", "−1", "−2"], "TASK": ["0", "−2"], "r²SCAN": ["0", "−2"]}, "charge_transition_levels": [{"charges": "0/−1", "eV": {"HSE06": 0.36, "HISS": 0.51, "TASK": 0.26, "r²SCAN": 0.15}, "against Si₀.₅Ge₀.₅": {"in the gap": ["HSE06", "HISS", "TASK", "r²SCAN"]}, "in_HSE06": {"both_charges_can_be_the_lowest": true, "mass_weighted_distortion_angstrom_root_u": 3.0, "from the edges of Si₀.₅Ge₀.₅, eV": {"over_valence": 0.36, "under_conduction": 0.38}, "from the edges of Si, eV": {"over_valence": 0.87, "under_conduction": 0.25}, "at the fixed atoms of charge 0": {"vertical_level_eV": 0.55, "relaxation_energy_eV": 0.19}, "at the fixed atoms of charge −1": {"vertical_level_eV": 0.18, "relaxation_energy_eV": 0.18}, "eV in a cell of twice the area": 0.4}}, {"charges": "0/−2", "eV": {"HSE06": 0.36, "HISS": 0.58, "TASK": 0.21, "r²SCAN": 0.14}, "against Si₀.₅Ge₀.₅": {"in the gap": ["HSE06", "HISS", "TASK", "r²SCAN"]}}, {"charges": "−1/−2", "eV": {"HSE06": 0.36, "HISS": 0.66, "TASK": 0.17, "r²SCAN": 0.14}, "against Si₀.₅Ge₀.₅": {"in the gap": ["HSE06", "HISS", "TASK", "r²SCAN"]}, "in_HSE06": {"both_charges_can_be_the_lowest": true, "mass_weighted_distortion_angstrom_root_u": 8.5, "note": "The two charges differ in their bonds, so the distortion and any relaxation energy include that rebonding, which may have a barrier.", "from the edges of Si₀.₅Ge₀.₅, eV": {"over_valence": 0.36, "under_conduction": 0.37}, "from the edges of Si, eV": {"over_valence": 0.88, "under_conduction": 0.25}, "eV in a cell of twice the area": 0.16}}], "U = E(q+1) + E(q−1) − 2E(q), in eV, by q": {"−1": {"HSE06": 0.0, "HISS": 0.15, "TASK": -0.09, "r²SCAN": -0.01}}, "charge_states": [{"charge": "0", "formation_energy_eV": {"HSE06": 3.61, "HISS": 4.3, "r²SCAN": 3.47}, "in_HSE06": {"net_spin_moment_mu_B": 0, "atoms": [{"atom": "Si96", "bonds_angstrom": {"Si81": 2.363, "Ge86": 2.39, "Ge101": 2.541}, "bond_angles_degrees": [96.6, 99.8, 103.9], "iao_charge": 0.02, "iao_charge_in_the_clean_stack": 0.07}, {"atom": "Si113", "bonds_angstrom": {"Si123": 2.357, "Si126": 2.362, "Ge103": 2.551}, "bond_angles_degrees": [97.7, 100.4, 105.5], "iao_charge": 0.0, "iao_charge_in_the_clean_stack": 0.05}, {"atom": "Si117", "bonds_angstrom": {"Si121": 2.358, "Si127": 2.367, "Si102": 2.505}, "bond_angles_degrees": [98.7, 100.7, 106.2], "iao_charge": -0.02, "iao_charge_in_the_clean_stack": 0.02}, {"atom": "Si94", "bonds_angstrom": {"Si83": 2.355, "Ge87": 2.394, "Si104": 2.496}, "bond_angles_degrees": [100.1, 100.8, 105.4], "iao_charge": 0.0, "iao_charge_in_the_clean_stack": 0.05}], "distances_across_the_defect_angstrom": {"Si96–Si94": 2.85, "Si113–Si117": 2.86, "Si96–Si117": 3.53, "Si113–Si94": 3.55, "Si96–Si113": 3.56, "Si117–Si94": 3.57}, "largest_move_of_a_host_atom_angstrom": {"within 5 Å": 0.52, "beyond": 0.18}, "localised_orbitals": [{"eV": 0.56, "spin": "both", "filling": 0.0, "share_on_the_near_atoms": 0.6, "largest_shares": {"Si113": 0.13, "Si117": 0.13, "Si102": 0.05, "Ge103": 0.05}}, {"eV": 0.61, "spin": "both", "filling": 0.0, "share_on_the_near_atoms": 0.58, "largest_shares": {"Si94": 0.13, "Si96": 0.13, "Si104": 0.05, "Ge101": 0.05}}], "included_correction_for_periodic_images_eV": 0.0, "near_atoms_angstrom": {"Si96": [-1.34, -0.42, -1.45], "Si94": [1.38, 0.45, -1.44], "Si113": [0.44, -1.34, 1.48], "Si117": [-0.48, 1.37, 1.47], "Si104": [3.31, 1.17, -0.03], "Ge103": [1.19, -3.31, 0.05], "Si102": [-1.21, 3.32, 0.07], "Ge101": [-3.34, -1.15, -0.07], "Si83": [2.4, -1.19, -2.78], "Si127": [1.2, 2.39, 2.8], "Si123": [2.37, -1.18, 2.83], "Ge87": [1.15, 2.37, -2.85], "Si81": [-2.37, 1.2, -2.83], "Si121": [-2.38, 1.18, 2.84], "Si126": [-1.18, -2.39, 2.84], "Ge86": [-1.23, -2.37, -2.84], "Ge97": [0.54, 4.2, -1.34]}}, "change of HSE06's formation energy in a cell of twice the area, eV": -0.05, "higher_forms_without_the_electronic_search": {"r²SCAN": [{"eV_higher": 1.35, "net_spin_moment_mu_B": 0, "new_bonds_angstrom": {"Ge87–Si96": 2.44, "Ge87–Si117": 2.39, "Si94–Si113": 2.57}, "broken_bonds_angstrom": {"Ge74–Ge87": 4.68, "Si77–Ge87": 3.69, "Ge87–Ge97": 2.88}}]}}, {"charge": "−1", "formation_energy_eV": {"HSE06": 3.97, "HISS": 4.81, "r²SCAN": 3.62}, "in_HSE06": {"net_spin_moment_mu_B": 1, "atoms": [{"atom": "Si96", "bonds_angstrom": {"Si81": 2.374, "Ge86": 2.408, "Ge101": 2.548}, "bond_angles_degrees": [95.4, 98.3, 102.5], "iao_charge": 0.06, "iao_charge_in_the_clean_stack": 0.07}, {"atom": "Si113", "bonds_angstrom": {"Si123": 2.347, "Si126": 2.361, "Ge103": 2.466}, "bond_angles_degrees": [99.8, 102.3, 102.5], "iao_charge": -0.13, "iao_charge_in_the_clean_stack": 0.05}, {"atom": "Si117", "bonds_angstrom": {"Si121": 2.348, "Si127": 2.368, "Si102": 2.415}, "bond_angles_degrees": [101.2, 103.1, 103.2], "iao_charge": -0.14, "iao_charge_in_the_clean_stack": 0.02}, {"atom": "Si94", "bonds_angstrom": {"Si83": 2.365, "Ge87": 2.41, "Si104": 2.501}, "bond_angles_degrees": [99.0, 99.3, 104.2], "iao_charge": 0.04, "iao_charge_in_the_clean_stack": 0.05}], "distances_across_the_defect_angstrom": {"Si96–Si94": 2.73, "Si113–Si117": 3.18, "Si96–Si117": 3.42, "Si113–Si94": 3.44, "Si96–Si113": 3.48, "Si117–Si94": 3.5}, "largest_move_of_a_host_atom_angstrom": {"within 5 Å": 0.58, "beyond": 0.2}, "hirshfeld_spins": {"Si117": 0.22, "Si113": 0.2, "Si102": 0.06, "Ge103": 0.06}, "hyperfine_couplings_MHz": [{"atom": "Si113", "isotope": "Si-29", "isotropic": -401.3, "principal_values": [-443.1, -382.6, -378.1]}, {"atom": "Si117", "isotope": "Si-29", "isotropic": -389.5, "principal_values": [-435.9, -368.4, -364.4]}, {"atom": "Si102", "isotope": "Si-29", "isotropic": -56.6, "principal_values": [-69.5, -51.2, -49.2]}, {"atom": "Si112", "isotope": "Si-29", "isotropic": -34.9, "principal_values": [-43.4, -31.2, -30.1]}], "localised_orbitals": [{"eV": 0.18, "spin": "up", "filling": 1.0, "share_on_the_near_atoms": 0.61, "largest_shares": {"Si117": 0.17, "Si113": 0.16, "Si102": 0.05, "Ge103": 0.05}}, {"eV": 0.84, "spin": "down", "filling": 0.0, "share_on_the_near_atoms": 0.45, "largest_shares": {"Si113": 0.1, "Si117": 0.09, "Si96": 0.04, "Si94": 0.04}}, {"eV": 0.89, "spin": "up", "filling": 0.0, "share_on_the_near_atoms": 0.46, "largest_shares": {"Si94": 0.12, "Si96": 0.12, "Si104": 0.05, "Ge101": 0.05}}, {"eV": 0.93, "spin": "down", "filling": 0.0, "share_on_the_near_atoms": 0.51, "largest_shares": {"Si96": 0.09, "Si94": 0.09, "Si117": 0.06, "Si113": 0.05}}], "included_correction_for_periodic_images_eV": 0.03, "near_atoms_angstrom": {"Si96": [-1.29, -0.38, -1.4], "Si94": [1.33, 0.41, -1.39], "Si113": [0.51, -1.48, 1.37], "Si117": [-0.55, 1.52, 1.35], "Si104": [3.29, 1.13, -0.01], "Ge101": [-3.32, -1.12, -0.05], "Ge103": [1.24, -3.44, 0.07], "Si102": [-1.26, 3.45, 0.08], "Si127": [1.14, 2.4, 2.76], "Ge87": [1.13, 2.35, -2.81], "Ge86": [-1.21, -2.34, -2.79], "Si83": [2.39, -1.2, -2.75], "Si126": [-1.12, -2.4, 2.8], "Si81": [-2.36, 1.21, -2.8], "Si123": [2.36, -1.24, 2.8], "Si121": [-2.37, 1.23, 2.81], "Ge97": [0.52, 4.21, -1.34]}}, "change of HSE06's formation energy in a cell of twice the area, eV": -0.01, "higher_forms_without_the_electronic_search": {"r²SCAN": [{"eV_higher": 0.05, "net_spin_moment_mu_B": 1}]}}, {"charge": "−2", "formation_energy_eV": {"HSE06": 4.34, "HISS": 5.47, "r²SCAN": 3.75}, "in_HSE06": {"net_spin_moment_mu_B": 0, "atoms": [{"atom": "Si96", "bonds_angstrom": {"Si117": 2.521, "Si94": 2.544, "Si113": 2.56, "Ge101": 2.706}, "bond_angles_degrees": [88.6, 89.4, 92.1, 95.6, 96.8, 169.9], "iao_charge": 0.13, "iao_charge_in_the_clean_stack": 0.07}, {"atom": "Si113", "bonds_angstrom": {"Si126": 2.357, "Ge103": 2.402, "Si123": 2.408, "Si96": 2.56}, "bond_angles_degrees": [100.2, 100.3, 106.9, 109.4, 109.6, 129.2], "iao_charge": -0.06, "iao_charge_in_the_clean_stack": 0.05}, {"atom": "Si117", "bonds_angstrom": {"Si102": 2.348, "Si121": 2.356, "Si127": 2.424, "Si96": 2.521}, "bond_angles_degrees": [101.5, 104.0, 105.7, 107.5, 108.8, 128.1], "iao_charge": -0.06, "iao_charge_in_the_clean_stack": 0.02}, {"atom": "Si94", "bonds_angstrom": {"Si83": 2.348, "Ge87": 2.39, "Si104": 2.42, "Si96": 2.544}, "bond_angles_degrees": [102.4, 102.9, 106.1, 106.7, 111.5, 125.6], "iao_charge": -0.03, "iao_charge_in_the_clean_stack": 0.05}, {"atom": "Si81", "bonds_angstrom": {"Si77": 2.361, "Si92": 2.369, "Si71": 2.413}, "bond_angles_degrees": [97.1, 100.0, 109.0], "iao_charge": -0.14, "iao_charge_in_the_clean_stack": 0.0}, {"atom": "Ge86", "bonds_angstrom": {"Ge73": 2.452, "Ge93": 2.454, "Si76": 2.467}, "bond_angles_degrees": [98.0, 99.5, 102.3], "iao_charge": -0.17, "iao_charge_in_the_clean_stack": -0.05}], "distances_across_the_defect_angstrom": {"Si96–Si117": 2.52, "Si96–Si94": 2.54, "Si96–Si113": 2.56, "Si113–Si117": 3.55, "Si113–Si94": 3.59, "Si117–Si94": 3.65}, "new_bonds_angstrom": {"Si94–Si96": 2.54, "Si96–Si113": 2.56, "Si96–Si117": 2.52}, "broken_bonds_angstrom": {"Si81–Si96": 2.81, "Ge86–Si96": 2.8}, "largest_move_of_a_host_atom_angstrom": {"within 5 Å": 1.45, "beyond": 0.25}, "included_correction_for_periodic_images_eV": 0.13, "near_atoms_angstrom": {"Si96": [-0.76, -0.2, -0.52], "Si113": [0.38, -1.72, 1.2], "Si94": [1.53, 0.48, -1.41], "Si117": [-0.75, 1.64, 1.19], "Ge101": [-3.27, -1.09, -0.02], "Ge86": [-1.18, -2.11, -2.53], "Si81": [-2.2, 1.1, -2.56], "Si104": [3.41, 1.16, -0.05], "Si127": [1.08, 2.34, 2.63], "Si123": [2.24, -1.24, 2.65], "Ge103": [1.26, -3.6, -0.01], "Si102": [-1.33, 3.6, 0.02], "Ge87": [1.18, 2.36, -2.83], "Si83": [2.46, -1.2, -2.76], "Si121": [-2.45, 1.23, 2.77], "Si126": [-1.2, -2.46, 2.77], "Ge97": [0.54, 4.21, -1.37], "Si92": [-3.08, 2.99, -1.43], "Ge93": [-0.57, -4.24, -1.48], "Ge73": [0.61, -1.79, -4.16], "Si77": [-0.68, 1.83, -4.21], "Si71": [-4.03, 0.6, -4.04], "Si76": [-2.93, -2.9, -4.08]}}, "change of HSE06's formation energy in a cell of twice the area, eV": -0.22, "higher_forms_without_the_electronic_search": {"r²SCAN": [{"eV_higher": 0.09, "net_spin_moment_mu_B": 0, "new_bonds_angstrom": {"Si94–Si96": 2.58, "Si94–Si113": 2.54, "Si94–Si117": 2.6}, "broken_bonds_angstrom": {"Si83–Si94": 2.74, "Ge87–Si94": 2.8}}, {"eV_higher": 0.2, "net_spin_moment_mu_B": 0, "new_bonds_angstrom": {"Si94–Si113": 2.63, "Si113–Si117": 2.58}, "broken_bonds_angstrom": {"Si113–Si123": 2.66, "Si113–Si126": 2.68}}, {"eV_higher": 0.3, "net_spin_moment_mu_B": 0, "new_bonds_angstrom": {"Si113–Si117": 2.64}, "broken_bonds_angstrom": {"Si117–Si127": 2.66}}]}}], "charges_tried_and_not_held": {"r²SCAN": {"+2": "a hole lay in the stack's own filled states, wholly or in part", "+1": "a hole lay in the stack's own filled states, wholly or in part", "−3": "an electron lay in the stack's own empty states, wholly or in part", "−4": "an electron lay in the stack's own empty states, wholly or in part"}}, "agreement_of_the_functionals": {"formation_energies_of_one_sign": "3 of 3"}, "run_times": ["r²SCAN relaxation in our DFT code, 37 runs (239 to 240 atoms): 43 to 3,058 s each on 16 vCPUs (AMD EPYC, Intel Xeon, Intel Xeon 6975P-C).", "search of the defect's forms with the learned potential PET-MAD, 2 runs (239 atoms): 269 to 417 s each on 16 vCPUs (AMD EPYC, Intel Xeon).", "r²SCAN single point with a search for lower states in our DFT code, 4 runs (239 to 240 atoms): 144 to 871 s each on 16 vCPUs (AMD EPYC, Intel Xeon, Intel Xeon Platinum 8488C).", "r²SCAN rough single points on the proposed forms in our DFT code, 6 runs (239 atoms): 110 to 437 s each on 16 vCPUs (AMD EPYC 9755, Intel Xeon).", "r²SCAN relaxation in our DFT code, 4 runs (239 atoms): 16 to 25 s each on one H100.", "relaxations with a learned potential, and not DFT, 6 runs (239 atoms): 3 to 15 s each on one shared H100.", "HSE06 relaxation in our DFT code, 2 runs (240 to 480 atoms): 14 to 33 s each on one H200.", "HSE06 single point with a search for lower states in our DFT code (240 atoms): 37 s on one H200.", "HSE06 relaxation in our DFT code, 5 runs (239 atoms): 255 to 899 s each on 32 vCPUs (AMD EPYC, AMD EPYC 9755, Intel Xeon).", "HSE06 single point with a search for lower states in our DFT code, 4 runs (239 atoms): 796 to 1,448 s each on 32 vCPUs (AMD EPYC).", "HISS single point with a search for lower states in our DFT code, 2 runs (239 to 240 atoms): 52 to 59 s each on one H100.", "HISS single point with a search for lower states in our DFT code, 2 runs (239 atoms): 803 to 2,356 s each on 32 vCPUs (AMD EPYC, Intel Xeon).", "TASK single point with a search for lower states in our DFT code, 4 runs (239 to 240 atoms): 131 to 476 s each on 16 vCPUs (AMD EPYC, Intel Xeon).", "HSE06 single point with a search for lower states in our DFT code (239 atoms): 44 s on one H100.", "HSE06 relaxation in our DFT code, 3 runs (479 atoms): 47 to 125 s each on one H100."]}